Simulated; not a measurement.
{"material": "Pnma PdSi(111) on P6₃/mmc PtSn(10-10)", "family": "joints between two conductors", "design": {"substrate": "PtSn", "film": "PdSi", "fit": 1}, "method": "One abrupt interface between two stoichiometric slabs in vacuum, at 0 K, with the film strained to the substrate. Indices are on the axes of each space group's standard setting. Each crystal was relaxed beforehand in r²SCAN+rVV10 in VASP. The learned potential PET-MAD ranked its faces and endings, and with D3 chose the arrangement, and but for magnetic metals and some other magnets set the film's thinning and inner displacements and each slab's far face, which DFT holds as they are. r²SCAN+rVV10 in our DFT code (PAW, 480 eV, dipole correction) relaxed up to 6 Å on each side of the interface, and the same atoms of each slab alone, for up to three pairs of endings. The values are those of the pair with the highest work of separation less the cost of its two cuts, which is the potential's less what the bare slabs gain in DFT.", "check_against_measurements": {"summary": "The works were compared with published values for 30 pairs. The 6 pairs of solid elements, whose values rest on estimated surface energies, were 0.27 J/m² off (root mean square), but the 24 of a metal on a carbide, nitride or boride, mostly measured as liquid drops and then raised by 28% (the median by which the solid metals' calculated surface energies exceed their liquids' measured surface tensions), were 1.3 J/m² too high on average, and their differences hardly beat predicting none (1.15 against 1.26 J/m²). The work functions of 41 faces, nearly all of elements, were 0.31 eV off, and 0.11 eV too low on average. Works between other compounds, and the distance, are unchecked. About a fifth of the library was added after this comparison: most of its magnets, ordered alloys and semimetals, every crystal of over 24 atoms, and those with Pr, Nd or a noble gas.", "properties": {"work of separation": {"bar": "missed, with an error in a change of 1.18 J/m², against a bar of 0.45 and 1.44 for predicting no change", "least_change_taken_as_resolved": "1.45 J/m²"}, "contact potential": {"bar": "missed, with an error in a change of 0.41 eV, against a bar of 0.30 and 0.82 for predicting no change", "least_change_taken_as_resolved": "0.45 eV"}}}, "warnings": ["Nothing tests how far the two crystals would react in time, or whether this interface could be grown. Other faces, endings or oxygen contents can give very different values."], "caution": "Some of these results are doubtful; see the notes after them.", "substrate": {"formula": "PtSn", "space_group": "P6_3/mmc", "lattice_lengths_A": [4.128, 4.128, 5.466], "face": "(10-10)", "cells_in_the_ending": 1, "outer_planes_before_relaxing": "Sn, Pt₂ at 1.2 Å, Sn at 2.4 Å", "on_the_relaxed_bare_face": "each element's outermost atom lies at a depth of 0.0 Å for Sn and 1.1 Å for Pt", "bare_work_function_eV": 4.52}, "film": {"formula": "PdSi", "space_group": "Pnma", "lattice_lengths_A": [5.599, 3.411, 6.148], "face": "(111)", "cells_in_the_ending": 1, "outer_planes_before_relaxing": "PdSi, PdSi₂ at 0.4 Å, Si at 0.8 Å, Pd₂ at 1.7 Å", "on_the_relaxed_bare_face": "each element's outermost atom lies at a depth of 0.0 Å for Si and 0.2 Å for Pd", "note": "The lattice lengths are the unstrained crystal's, and the bare levels the strained film's.", "bare_work_function_eV": 4.88}, "fit": "1 cell of PdSi(111) on 2 of PtSn(10-10), with [01-1] along [1-21-3], in 45.1 Å² and 72 atoms; the film is strained by +4.5% and −3.2% in the plane and −0.3% along its normal", "values": {"work_of_separation_J_per_m2": 2.27, "shortest_distance_across_A": 2.37, "contact_potential_eV": 0.35}, "standard_errors": {"work_of_separation_J_per_m2": 0.05, "shortest_distance_across_A": 0.01}, "definitions": {"work_of_separation_J_per_m2": "The energy to part the interface into two relaxed slabs, with the film still strained.", "shortest_distance_across_A": "The shortest distance between an atom of the substrate and one of the film.", "contact_potential_eV": "The film's work function less the substrate's, on the bare faces that join.", "standard_errors": "Rough allowances for tied endings, a field in a slab, charge in r²SCAN's bands or a semimetal's gap on the k-mesh. They aren't statistical, and leave out the method's own error."}, "search": ["the learned potential PET-MAD, with D3's dispersion, relaxed 30 placings of 3 pairs of endings, and has a work of separation of 2.35 J/m² for this one", "PtSn ends, before relaxing and in one cell of its face, in Sn, Pt₂ at 1.2 Å, Sn at 2.4 Å", "PdSi ends, before relaxing and in one cell of its face, in PdSi, PdSi₂ at 0.4 Å, Si at 0.8 Å, Pd₂ at 1.7 Å"], "other_endings": ["in the same DFT with PdSi ending in Pd, PdSi at 0.9 Å, PdSi₂ at 1.2 Å, Si at 1.6 Å (the cut goes through a plane of Pd₂, and leaves it partly filled, with Pd), which ranks 0.07 J/m² behind: contact potential +0.35 eV and work of separation 2.16 J/m², with a bare work function of 4.87 eV for PdSi and Si–Pt nearest across (its joined cell's furthest atom, of Si, moved 1.79 Å; less sure, for a rearranged joined cell and the start of a reaction or of mixing)", "in the same DFT with PdSi ending in Pd₂, PdSi at 1.2 Å, PdSi₂ at 1.5 Å, Si at 1.8 Å, which ranks 0.35 J/m² behind: contact potential +0.03 eV and work of separation 1.91 J/m², with a bare work function of 4.55 eV for PdSi and Pd–Sn nearest across (its joined cell's furthest atom, of Pd, moved 0.33 Å)", "another pair of endings ties with the first, in this ranking or in the potential's alone, so its values could have come first"], "bonding": "shortest distance across 2.37 Å (Si–Pt, the film's atom first); contacts within 1.17 times their covalent radii and 0.7 Å of both atoms' shortest: Si–Pt 6.6 per nm² at 2.37–2.44 Å, Si–Sn 4.4 per nm² at 2.71–2.72 Å, Pd–Sn 6.6 per nm² at 2.75–2.96 Å, Pd–Pt 2.2 per nm² at 2.97 Å", "structure": {"cell_A": [[4.128, 5.466, 0.0], [-4.128, 5.466, 0.0], [0.0, 0.0, 40.32]], "symbols": "Sn Pt Pt Sn Sn Pt Pt Sn Sn Pt Pt Sn Sn Pt Pt Sn Sn Pt Pt Sn Sn Pt Pt Sn Sn Pt Pt Sn Sn Pt Pt Sn Pd Pd Si Pd Si Si Pd Si Pd Pd Si Pd Si Si Pd Si Pd Pd Si Pd Si Si Pd Si Pd Pd Si Pd Si Si Pd Si Pd Pd Si Pd Si Si Pd Si", "substrate_atoms": 32, "positions_from_the_learned_potential_A": [[-0.0, 1.37, 7.0], [-2.07, 5.45, 8.06], [2.06, 2.76, 8.06], [-0.0, 9.57, 9.2], [-2.06, 6.84, 10.39], [4.13, 5.47, 11.57], [-0.0, 2.73, 11.58], [2.06, 4.1, 12.75], [0.0, 1.37, 13.94], [-2.06, 5.46, 15.11], [-2.06, 8.2, 15.12], [0.01, 9.61, 16.31], [-2.1, 6.8, 17.48], [-4.1, 5.48, 18.93], [-0.04, 2.7, 18.62], [2.03, 4.02, 19.64], [-0.0, 6.84, 7.0], [2.06, 5.45, 8.06], [-2.07, 2.76, 8.06], [-0.0, 4.1, 9.2], [2.07, 6.84, 10.39], [-0.0, 5.47, 11.57], [-0.0, 8.2, 11.58], [-2.06, 4.1, 12.75], [0.0, 6.83, 13.94], [2.06, 5.46, 15.12], [2.06, 8.2, 15.11], [-0.01, 4.09, 16.3], [2.09, 6.77, 17.49], [-0.07, 5.46, 18.76], [0.04, 8.16, 18.61], [-2.07, 4.01, 19.89], [0.8, 9.85, 33.32], [-0.69, 7.33, 32.98], [1.06, 5.7, 32.56], [0.82, 3.22, 32.22], [-2.54, 6.26, 32.17], [-1.58, 3.39, 32.14], [3.3, 6.44, 31.9], [-1.01, 9.46, 31.84], [0.94, 7.56, 30.8], [-0.66, 5.3, 30.7], [1.22, 3.54, 29.92], [-3.11, 6.54, 29.7], [-2.26, 3.98, 29.54], [2.75, 6.73, 29.5], [-0.57, 9.66, 29.39], [-0.82, 7.22, 29.14], [1.07, 5.43, 28.37], [-0.47, 3.09, 28.09], [-2.74, 6.78, 27.31], [-2.97, 4.35, 27.1], [2.01, 7.23, 26.91], [2.87, 4.56, 26.94], [-0.4, 7.44, 26.76], [-0.63, 5.01, 26.54], [1.25, 3.22, 25.78], [-0.34, 0.92, 25.52], [-2.54, 4.61, 24.69], [1.34, 7.63, 24.51], [2.17, 5.05, 24.33], [-1.1, 7.76, 24.34], [-0.23, 5.28, 24.2], [-0.45, 2.85, 23.92], [-2.84, 6.51, 23.23], [-0.15, 9.64, 22.96], [1.75, 7.94, 22.11], [1.59, 5.48, 21.93], [-1.65, 8.06, 21.89], [0.01, 6.91, 20.69], [-0.0, 2.98, 21.58], [-0.24, 0.59, 21.24]], "relaxed_positions_A": [[-0.0, 1.37, 7.0], [-2.07, 5.45, 8.06], [2.06, 2.76, 8.06], [-0.0, 9.57, 9.2], [-2.06, 6.84, 10.39], [4.13, 5.47, 11.57], [-0.0, 2.73, 11.58], [2.06, 4.1, 12.75], [0.0, 1.37, 13.94], [-2.07, 5.47, 15.11], [-2.07, 8.2, 15.12], [0.01, 9.61, 16.33], [-2.11, 6.81, 17.49], [-4.11, 5.5, 18.98], [-0.05, 2.72, 18.61], [2.01, 4.02, 19.66], [-0.0, 6.84, 7.0], [2.06, 5.45, 8.06], [-2.07, 2.76, 8.06], [-0.0, 4.1, 9.2], [2.07, 6.84, 10.39], [-0.0, 5.47, 11.57], [-0.0, 8.2, 11.58], [-2.06, 4.1, 12.75], [0.0, 6.83, 13.94], [2.06, 5.46, 15.13], [2.06, 8.19, 15.11], [-0.02, 4.1, 16.31], [2.08, 6.77, 17.5], [-0.08, 5.47, 18.77], [0.05, 8.19, 18.63], [-2.06, 4.04, 19.93], [0.82, 9.88, 33.38], [-0.67, 7.35, 33.05], [1.08, 5.73, 32.62], [0.84, 3.25, 32.28], [-2.52, 6.28, 32.24], [-1.56, 3.42, 32.21], [3.32, 6.47, 31.96], [-1.0, 9.49, 31.9], [0.96, 7.58, 30.86], [-0.64, 5.32, 30.77], [1.24, 3.56, 29.98], [-3.09, 6.56, 29.76], [-2.25, 4.0, 29.61], [2.77, 6.75, 29.57], [-0.55, 9.69, 29.46], [-0.8, 7.24, 29.21], [1.09, 5.46, 28.44], [-0.45, 3.12, 28.15], [-2.72, 6.81, 27.38], [-2.95, 4.38, 27.16], [2.03, 7.25, 26.97], [2.89, 4.59, 27.01], [-0.38, 7.47, 26.82], [-0.61, 5.04, 26.6], [1.27, 3.24, 25.82], [-0.33, 0.93, 25.57], [-2.53, 4.6, 24.74], [1.38, 7.61, 24.53], [2.18, 5.06, 24.37], [-1.07, 7.73, 24.38], [-0.23, 5.27, 24.25], [-0.39, 2.84, 23.93], [-2.81, 6.48, 23.26], [-0.13, 9.61, 23.0], [1.76, 7.93, 22.13], [1.61, 5.46, 21.98], [-1.63, 8.04, 21.91], [0.04, 6.89, 20.7], [0.03, 2.93, 21.57], [-0.2, 0.54, 21.28]], "largest_force_eV_per_A": 0.009}, "notes_on_the_results": {"warnings": ["The joined cell has rearranged, moving an atom of Si in PdSi by 1.9 Å, and another search could end elsewhere.", "The crystals have begun to react or mix, and the values include that. These atoms have lost at least half of their shortest bonds to their own crystal, and are bonded to the other: 1 Si of PdSi (from Pd to Pt)."]}, "run_times": ["structure search with the learned potential PET-MAD and D3 (72 atoms): 207 s on 16 vCPUs (AMD EPYC).", "r²SCAN+rVV10 relaxation of a slab in our DFT code, 7 runs (32 to 72 atoms): 93 to 336 s each on 16 vCPUs (Intel Xeon).", "r²SCAN+rVV10 single point of a slab in our DFT code, 7 runs (32 to 72 atoms): 75 to 385 s each on 16 vCPUs (Intel Xeon)."]}